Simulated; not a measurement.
{"formula": "LaPdZnGe2", "space_group": "I-4m2", "property": "plasma frequency and Fermi velocity", "method": {"name": "r²SCAN", "program": "The DFT code and BoltzTraP2 26.3.1", "known_error": "In our tests on 28 metals, its plasma frequencies missed the measured ones by 13% in the median and were mostly too high, most of all in the magnets Fe and FeSn, at 1.7 and 2.6 times the measured."}, "notes": ["BoltzTraP2 interpolated the bands from 187 irreducible k-points. The sums over the Fermi surface are at 300 K, without spin–orbit coupling. The plasma frequency is Drude's, unscreened. All electrons are taken to have one mean free path λ, which isn't calculated. Correlations that make electrons heavier are left out."], "structure": {"cell": {"a": 4.264, "c": 10.636}, "sites": [["La", "2a", 0, 0, 0], ["Pd", "2c", 0, 0.5, 0.25], ["Zn", "2d", 0, 0.5, 0.75], ["Ge", "4e", 0, 0, 0.3814]], "relaxed_in": "r²SCAN", "starting_structure": "a calculated one from the Alexandria database"}, "values": {"plasma_frequency_eV": 4.17, "rms_fermi_velocity_1e5_m_per_s": 7.35, "resistivity_times_mean_free_path_1e-16_ohm_m2": 21.3, "lowest_plasma_frequency_eV": 3.69, "highest_plasma_frequency_eV": 4.38, "resistivity_times_mean_free_path_along_best_axis_1e-16_ohm_m2": 20.5, "resistivity_times_mean_free_path_along_worst_axis_1e-16_ohm_m2": 23.1}, "ground_state": {"method": "r²SCAN", "program": "dft", "energy_above_hull_meV_per_atom": 0, "magnetic_order": "none"}, "notes_on_the_results": {"notes": ["The plasma frequency is 4.38 eV in the ab plane and 3.69 along c, with a root mean square of 4.17. On their own k-mesh, these sums have 0.24 states per eV and atom at the Fermi level.", "The resistivity times λ is 20.5 × 10⁻¹⁶ Ω m² in the ab plane and 23.1 along c, with a harmonic mean of 21.3."]}, "run_times": {"this_property": ["r²SCAN single point with band energies, 3 runs (5 atoms, 512 k-points): from 15 s (bands at 89 k-points) to 29 s (bands at 320 k-points) on 4 vCPUs (AMD EPYC), summing to 64 s.", "BoltzTraP2, band interpolation and Boltzmann transport, 2 runs (5 atoms): 5 s (2 bands, 89 irreducible k-points) and 6 s (3 bands, 187 irreducible k-points) on 4 vCPUs (AMD EPYC).", "Together these used 5.0 vCPU-minutes."]}}